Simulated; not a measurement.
{"formula": "CsCu2Sc3Te6", "space_group": "C2/m", "property": "infrared spectrum", "method": {"name": "r²SCAN+rVV10, from the harmonic vibrations at Γ and the Born charges, with the response to a field in r²SCAN", "program": "dft", "known_error": "In our tests of r²SCAN on 200 measured infrared and Raman lines of 41 crystals, half of the frequencies were within 1.6% and nine in ten within 7%, soft ones worst, but no intensity was compared with a measurement."}, "notes": ["By symmetry, the optical modes are 10Ag + 5Bg, seen in Raman spectra alone; and 6Au + 12Bu, seen in infrared spectra alone.", "Only a few kinds of bond are examined in naming a mode's motion, so it may also stretch others.", "The lines are at their harmonic, transverse frequencies. Stability away from Γ wasn't calculated. Intensities are areas, averaged over directions and for a mole of the formula as it's written. A relative one has the largest as 100, and is null where symmetry forbids the line. Brackets give the direction of the field that is absorbed. Only the main shares of the kinetic energy are given.", "The remaining notes are on the crystal's structure and ground state.", "r²SCAN+rVV10 puts Cu's and Ag's filled d levels too high, so such a compound's gap is typically 0.6 to 1.1 eV too narrow, and can close.", "With spin–orbit coupling a gap in r²SCAN+rVV10 is usually too narrow, so it needn't be nearer the real one than the gap without."], "caution": "Some of these results are doubtful; see the notes after them.", "structure": {"cell": {"a": 17.808, "b": 4.14, "c": 10.281, "beta": 113.4}, "sites": [["Cs", "2a", 0, 0, 0], ["Cu", "4i", 0.2744, 0, 0.0835], ["Sc", "2c", 0, 0, 0.5], ["Sc", "4i", 0.2883, 0, 0.3651], ["Te", "4i", 0.1401, 0, 0.4225], ["Te", "4i", 0.2981, 0, 0.8517], ["Te", "4i", 0.4267, 0, 0.2848]], "relaxed_in": "r²SCAN+rVV10", "starting_structure": "a calculated one from the Materials Project"}, "values": {"infrared_active_lines": 18, "strongest_line_cm-1": null}, "ground_state": {"method": "r²SCAN+rVV10", "program": "dft", "energy_above_hull_meV_per_atom": 0, "magnetic_order": "none"}, "notes_on_the_results": {"notes": ["In r²SCAN+rVV10 the gap is only 0.19 eV, under the 0.3 eV that we ask of an infrared spectrum. So the spectrum's numbers are only as calculated, and none but the number of lines counts as a value.", "The second strongest line, at 180 cm⁻¹, is 80% as strong as the strongest, so a small error could make them change places.", "The Born charges, as means over directions and each element's atoms, are 1.62 for Cs, 0.84 for Cu, 3.89 for Sc and −2.50 for Te. A line's dipole needn't follow from the mean Born charges, since their principal values run from 1.09 to 1.93 for Cs, from 2.13 to 5.58 for Sc and from −4.15 to −1.40 for Te.", "Spin–orbit coupling more than halves the gap in r²SCAN+rVV10, so these values, which leave it out, may be far off."]}, "run_times": {"this_property": ["r²SCAN+rVV10 finite-difference Γ-point phonons with their ground state (12 atoms, 108 k-points): 3.8 min on 16 vCPUs (AMD EPYC).", "r²SCAN DFPT permittivity and Born charges with their ground state (12 atoms, 108 k-points, 192-point k-mesh for the density and further k-points of its own for the field's response): 2.2 min on 16 vCPUs (AMD EPYC).", "Together these used 97 vCPU-minutes."]}}